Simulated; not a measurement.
{"formula": "BaFeO3", "space_group": "P6_3/mmc", "property": "magnetic ground state among collinear orders", "method": {"name": "r²SCAN", "program": "dft", "known_error": "On oxides and halides that come out as metals without a U in our tests, it told rightly whether a magnet has a net moment or is an antiferromagnet in 25 of 44, and gave moments to 32 of 38 that have no magnetic order. Its competing phases and elements may have used any of our builds. Put on one zero, their energies agreed within 0.13 meV per atom in nine of ten, but about one magnetic run in fifty ended in another state."}, "notes": ["The moments are spins alone, and a site's is that within a sphere whose radius is about 0.4 of its atom's shortest bond.", "A label such as Fe1 counts that element's sites, in the structure's order.", "Without a U, r²SCAN can turn an insulating oxide or halide with moments into a metal.", "r²SCAN can give a metal moments that are too large, or that the real one lacks, and can choose the wrong order."], "caution": "Some of these results are doubtful; see the notes after them.", "structure": {"cell": {"a": 5.626, "c": 13.661}, "sites": [["Ba", "2b", 0, 0, 0.25], ["Ba", "4f", "1/3", "2/3", 0.0903], ["Fe", "2a", 0, 0, 0], ["Fe", "4f", "1/3", "2/3", 0.6561], ["O", "6h", 0.5218, 0.0436, 0.25], ["O", "12k", 0.1724, 0.3448, 0.5834]], "relaxed_in": "r²SCAN", "starting_structure": "a calculated one from the Materials Project"}, "values": {"magnetic_order": "ferromagnetic", "kind_of_order_is_decided_in_this_method": true, "net_moment_μB_per_formula_unit": 3.33, "magnetisation_T": 0.62, "site_moments_μB": {"Fe1": 3.65, "Fe2": 2.17, "O1": 0.05, "O2": 0.18}, "spin_polarisation_at_fermi_level_percent": -100, "whole_band_gap_of_the_insulating_spin_eV": 1.48, "list_of_orders": [{"order": "parallel spins", "energy_meV_per_magnetic_atom": 0}, {"order": "spins opposed in all of the Fe2–Fe2 pairs at 2.56 Å, none of the Fe1–Fe2 pairs at 3.89 Å and none of the Fe2–Fe2 pairs at 5.36 Å", "energy_meV_per_magnetic_atom": 7.5}, {"order": "spins opposed in none of the Fe2–Fe2 pairs at 2.56 Å, 1/3 of the Fe1–Fe2 pairs at 3.89 Å and 1/3 of the Fe2–Fe2 pairs at 5.36 Å", "energy_meV_per_magnetic_atom": 33}, {"order": "spins opposed in all of the Fe2–Fe2 pairs at 2.56 Å, all of the Fe1–Fe2 pairs at 3.89 Å and none of the Fe2–Fe2 pairs at 5.36 Å", "energy_meV_per_magnetic_atom": 125}]}, "measured": ["Measured on BaFeO3 (cubic perovskite, Pm-3m): saturation moment per atom 0.7 μB (powder, in a saturating field, magnetisation)."], "ground_state": {"method": "r²SCAN", "program": "dft", "energy_above_hull_meV_per_atom": 23}, "notes_on_the_results": {"notes": ["By their coarse meshes of k-points, the list's energies can be several meV off.", "The polarisation is averaged over about 0.1 eV, and is negative since it favours the minority spin.", "In r²SCAN+U the crystal comes out antiferromagnetic instead.", "The crystal lies 23 meV per atom above another structure of this formula, in space group R3m.", "The pairs that O bridges at over 140° are Fe–O–Fe at 3.89 Å (178°).", "This is the lowest state found from 16 collinear starts. The list's distances and energies, per Fe, are from rougher runs with fewer k-points, on the structure relaxed from parallel spins. The list leaves out further states, from +35 up.", "The ground state's Fermi level lies about 0.4 eV above a gap of about 0.6 eV, with 2 electrons between them for every 30 atoms. It is a half-metal, with its gap in the majority spin."]}}